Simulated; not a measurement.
{"formula": "Na3Sr3GaP4", "space_group": "P6_3mc", "property": "lattice thermal conductivity", "of": {"temperature_K": 300}, "method": {"name": "the phonons' Boltzmann equation with three-phonon, four-phonon and isotope scattering, and wave-like tunnelling between branches, on forces from r²SCAN+rVV10", "program": "The DFT code, phono3py 4.13 and FourPhonon 1.3, with our own scripts for the force constants", "known_error": "In our test of r²SCAN near 300 K on 44 crystals that are bonded in three dimensions, it lay typically 13% above single crystals' measured values and 50% above polycrystals', and one in ten was off by a factor of 2."}, "notes": ["The conductivity is a mean over directions, for the perfect lattice as it is at 0 K, whether or not that survives to this temperature.", "The force constants were fitted to the forces in 64 randomly displaced supercells, with Born charges found by perturbation theory with r²SCAN.", "The strongest bonds set the cubic forces' share, which says little of a loosely held atom.", "The carriers' medians are weighted by the heat that each mode carries, and that of the free path needn't be the product of the other two. These medians follow whichever modes still carry the heat, so more scattering can raise them.", "Branches are counted from the lowest at each wavevector.", "The phonons' mesh has 343 wavevectors, and a listed mode's share of the heat is that of all its equivalent wavevectors together. The modes nearest Γ also stand for the longer waves that the mesh misses, so their shares, and those of the lowest frequencies, depend on the mesh.", "Tunnelling between branches is in the conductivity, and is left out of the shares of the heat and of the medians.", "An element's sites are numbered in the order in which the structure lists them.", "Wavevectors q are in the reciprocal axes of the conventional cell."], "caution": "The crystal's structure or ground state is in some doubt; see the notes after the results.", "values": {"conductivity_W_per_m_K": 1.5, "conductivity_by_axis_W_per_m_K": {"a": 1.4, "b": 1.4, "c": 1.7}, "isotopically_pure_conductivity_W_per_m_K": 1.5, "conductivity_in_100_nm_grains_W_per_m_K": 1.1, "conductivity_by_axis_within_one_100_nm_grain_W_per_m_K": {"a": 1.1, "b": 1.1, "c": 1.2}, "frequency_below_which_heat_is_carried_in_100_nm_grains_cm-1": {"50%": 43, "90%": 150}, "percent_of_heat_by_the_lowest_three_branches_in_100_nm_grains": 76, "lattice_thermal_diffusivity_mm2_per_s": 0.98, "isochoric_heat_capacity_MJ_per_m3_K": 1.54, "heat_carriers": {"median_free_path_nm": 33, "median_speed_km_per_s": 2.7, "median_lifetime_ps": 12, "percent_of_heat_capacity_that_carries_half_the_heat": 0.39}, "frequency_below_which_heat_is_carried_cm-1": {"50%": 39, "90%": 114}, "percent_of_heat_by_frequency_cm-1": {"0 to 20": 15, "20 to 40": 38, "40 to 60": 28, "60 to 80": 5, "80 to 100": 2, "100 to 120": 3, "120 to 140": 2, "140 to 160": 1, "160 to 180": 2, "over 180": 4}, "percent_of_heat_by_branch": {"1": 23, "2": 32, "3": 29, "4": 1, "5": 0, "6": 0, "7 to 66": 15}, "modes_that_carry_the_most_heat": [{"branch": 3, "at": "q = (1/7, 0, 1/7)", "equivalent_wavevectors": 12, "frequency_cm-1": 43, "speed_km_per_s": 4.6, "lifetime_ps": 12, "percent_of_heat": 8.4}, {"branch": 3, "at": "q = (1/7, 0, 0)", "equivalent_wavevectors": 6, "frequency_cm-1": 29, "speed_km_per_s": 4.8, "lifetime_ps": 21, "percent_of_heat": 8.1}, {"branch": 2, "at": "q = (1/7, 0, 1/7)", "equivalent_wavevectors": 12, "frequency_cm-1": 26, "speed_km_per_s": 2.9, "lifetime_ps": 24, "percent_of_heat": 6.8}, {"branch": 2, "at": "q = (1/7, 0, 0)", "equivalent_wavevectors": 6, "frequency_cm-1": 17, "speed_km_per_s": 2.8, "lifetime_ps": 49, "percent_of_heat": 6.6}, {"branch": 1, "at": "q = (1/7, 0, 1/7)", "equivalent_wavevectors": 12, "frequency_cm-1": 25, "speed_km_per_s": 2.6, "lifetime_ps": 20, "percent_of_heat": 4.5}, {"branch": 3, "at": "q = (0, 0, 1/7)", "equivalent_wavevectors": 2, "frequency_cm-1": 34, "speed_km_per_s": 5.1, "lifetime_ps": 23, "percent_of_heat": 4.4}, {"branch": 1, "at": "q = (1/7, 0, 0)", "equivalent_wavevectors": 6, "frequency_cm-1": 16, "speed_km_per_s": 2.7, "lifetime_ps": 25, "percent_of_heat": 3.1}, {"branch": 1, "at": "q = (0, 0, 1/7)", "equivalent_wavevectors": 2, "frequency_cm-1": 19, "speed_km_per_s": 2.8, "lifetime_ps": 43, "percent_of_heat": 2.4}], "heat_capacity_weighted_anharmonic_linewidth_percent_of_frequency": 3.2, "cubic_forces_at_classical_thermal_displacements_percent_of_harmonic": 20, "four_phonon_percent_of_heat_carrying_phonons_scattering": 6, "tunnelling_percent_of_conductivity": 16}, "structure": {"cell": {"a": 9.335, "c": 7.356}, "sites": [["Na", "6c", 0.1342, 0.8658, 0], ["Sr", "6c", 0.4775, 0.5225, 0.3311], ["Ga", "2b", "1/3", "2/3", 0.7061], ["P", "2b", "1/3", "2/3", 0.0445], ["P", "6c", 0.1904, 0.8096, 0.6117]], "relaxed_in": "r²SCAN+rVV10", "starting_structure": "a measured one from the Crystallography Open Database"}, "ground_state": {"method": "r²SCAN+rVV10", "program": "dft", "energy_above_hull_meV_per_atom": 0, "magnetic_order": "none"}, "notes_on_the_results": {"notes": ["The conductivity would be 6% higher without four-phonon scattering, and unchanged in the relaxation-time approximation.", "Our own correction for the longest sound waves, which phono3py's mesh samples poorly, gives 16% of the conductivity.", "The grains' walls are taken to scatter every phonon. The conductivity in grains includes 0.24 W/(m K) of tunnelling, which was calculated again with the walls' scattering added to the modes' widths. The values by axis within one grain include tunnelling.", "Tunnelling isn't calculated again for the mean values without four-phonon scattering and with one isotope of each element, but is held at 0.24 W/(m K).", "By the fitted force constants, the lowest optical mode at Γ is 72 cm⁻¹, with 89% of its kinetic energy on Sr; and the lowest mode of the waves that double the cell, at M, is 45 cm⁻¹, moving the atoms mostly perpendicular to c, with 55% of its kinetic energy on Sr, 22% on P (15% on P2) and 17% on Ga. A mode can be low because its atoms are heavy, so these shares needn't show which atom is held most loosely.", "A separate calculation of its harmonic spectrum, by frozen waves, found no imaginary mode at its own wavevectors.", "The remaining notes are on the crystal's structure and ground state.", "At its size, the gap in r²SCAN+rVV10 is typically 20 to 40% too narrow, by our tests, and can be under half the real one."]}, "run_times": {"this_property": ["Drawing of randomly displaced supercells: 2 s on 4 vCPUs (AMD EPYC).", "r²SCAN+rVV10 single point, 68 runs: from 10 s (66 atoms, 4 k-points) to 47 s (110 atoms, 2×2×2 k-mesh) on 16 vCPUs (AMD EPYC), summing to 21 min.", "r²SCAN DFPT permittivity and Born charges with their ground state (22 atoms, 80 k-points, further k-points of its own for the field's response): 71 s on 16 vCPUs (AMD EPYC).", "phono3py and FourPhonon, phonon Boltzmann transport with three-phonon scattering and randomly sampled four-phonon processes, after a fit of force constants to given forces (22 atoms, 343 three-phonon q-points): 4.1 min on 16 vCPUs (AMD EPYC).", "Together these used 7.0 vCPU-hours."]}}